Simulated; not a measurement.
{"formula": "Pd6CuSb", "space_group": "C2/m", "property": "optical response and colour of a metal", "method": {"name": "r²SCAN", "program": "dft", "known_error": "In our tests on 21 metals, its reflectance near 633 nm missed the measured one by 4 percentage points in the median, but by 19 to 28 in copper, TiN and AuAl₂, and in an earlier test by 38 in VN."}, "notes": ["The spectrum is that of independent particles, without local fields or spin–orbit coupling. The free electrons' damping isn't calculated, but taken as 0.1 eV. The transitions between bands are smeared by 0.1 eV, and their lifetimes, which would smooth peaks and dips, are left out.", "A reflectance is a flat surface's at normal incidence, and the colour is that of its mirror reflection in daylight. They and ε are means over polarisations. The film is free-standing and has that mean ε, and the sunlight is AM1.5G. The sphere is far smaller than the wavelength, and a value for a range is a mean over photon energy.", "The lowest plasmon is taken as the first energy at which ε₁ rises through zero with an ε₂ under 2, or under 5 if that zero is sharp."], "structure": {"cell": {"a": 8.469, "b": 4.088, "c": 7.935, "beta": 117.98}, "sites": [["Pd", "4i", 0.2419, 0, 0.8758], ["Pd", "4i", 0.251, 0, 0.3707], ["Pd", "4i", 0.4971, 0, 0.764], ["Cu", "2a", 0, 0, 0], ["Sb", "2c", 0, 0, 0.5]], "relaxed_in": "r²SCAN", "starting_structure": "a calculated one from the Alexandria database"}, "values": {"unscreened_plasma_energy_of_free_electrons_eV": 4.64, "least_unscreened_plasma_energy_over_polarisations_eV": 4.14, "polarisation_of_plasmon_and_onset": "in the direction in which the crystal conducts best", "lowest_plasmon_eV": null, "interband_onset_eV": null, "reflectance_percent": {"450 nm": 57, "550 nm": 61, "633 nm": 64, "650 nm": 65}, "permittivity_at_633_nm": {"ε1": -9.3, "ε2": 20}, "interband_ε2": {"0.5 eV": 76, "0.75 eV": 52, "1 eV": 44, "1.25 eV": 34, "1.5 eV": 31, "2 eV": 19, "3 eV": 10, "5 eV": 5.8}, "plasmonic_quality_−ε1/ε2_at_633_nm": 0.47, "colour_CIELAB": {"L*": 83, "a*": 1, "b*": 4, "C*": 4}, "sunlight_absorbed_by_an_opaque_piece_percent": 35, "daylight_through_a_10_nm_film_percent": 24, "width_of_hyperbolic_range_eV": 0.0, "absorption_of_a_small_sphere_in_water_um2_per_um3": {"400 to 700 nm": 18, "700 to 1350 nm": 4.2}, "mean_interband_ε2_from_800_to_2500_nm": 45}, "ground_state": {"method": "r²SCAN", "program": "dft", "energy_above_hull_meV_per_atom": 18, "magnetic_order": "none"}, "notes_on_the_results": {"notes": ["The free electrons' plasma energy is 4.64 eV (5.3 perpendicular to the bc plane, 4.4 along c and 4.1 along b). The plasmon is given for light polarised in the direction in which the crystal conducts best. That polarisation's ε₁ first rises through zero at 7.32 eV, but with an ε₂ of 3.8 that is too damped to count as a plasmon. With such a loss a zero counts only if its width is under a fifth of its energy, and this one's width is more than that energy. That polarisation has no plasmon up to 24 eV.", "For light polarised in the direction in which the crystal conducts best, the ε₂ of the transitions between bands is already over 1 at 0.3 eV, the lowest energy that is looked at, so no onset is given.", "At 633 nm, depending on the polarisation, the reflectance runs from 62 to 67%, a contrast of 4 points by the unrounded values.", "The absorption of a small sphere of it in water has no strong, clear peak between 0.5 and 5 eV, but rises to 74 μm² per μm³ by 5 eV. The sphere's plasmon needs ε₁ near −3.5 and a small ε₂.", "From 6.50 eV to 7.87 eV, ε₁ is negative for one polarisation and positive for another. But to count as hyperbolic it has to be larger in size than ε₂ in both, and no such range is 0.05 eV wide. Within that stretch it comes nearest at 7.37 eV, where ε is −0.27 + 3.7i at 39° from c and 0.27 + 3.6i at 11° from a."]}, "run_times": {"this_property": ["r²SCAN single point with independent-particle optics (8 atoms, 540 k-points, 141 bands, k·p interpolation between the k-points): 3.7 min on 4 vCPUs (AMD EPYC)."]}}